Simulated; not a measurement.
{"formula": "Pt3Te8", "space_group": "R-3", "property": "electric field gradients and quadrupole couplings", "method": {"name": "r²SCAN+rVV10", "program": "dft", "known_error": "These runs use's own PAW data, which differ from the ground state's."}, "notes": ["The gradients are for atoms at rest. Vzz is the tensor's principal value of largest size. A site's number counts its element's sites in the structure's order.", "Spin–orbit coupling is left out, which can move the gradients at and beside Pt and Te. In our tests it moved some heavy elements' by next to nothing, and Bi's in Bi₂Se₃ by over half.", "We haven't compared a gradient at Pt with measurement, so the known error doesn't cover it."], "caution": "Some of these results are doubtful; see the notes after them.", "values": {"sites": {"Pt": {"Vzz_1e21_V_per_m2": -5.18, "asymmetry": 0.74, "Vzz_axis": "towards a neighbouring Te"}, "Te1": {"Vzz_1e21_V_per_m2": null}, "Te2": {"Vzz_1e21_V_per_m2": -18.1, "asymmetry": 0.29}}}, "structure": {"cell": {"a": 9.381, "c": 10.864}, "sites": [["Pt", "9d", 0.5, 0, 0.5], ["Te", "6c", 0, 0, 0.1382], ["Te", "18f", 0.0042, 0.2466, 0.6091]], "relaxed_in": "r²SCAN+rVV10", "starting_structure": "a calculated one from the Alexandria database"}, "ground_state": {"method": "r²SCAN+rVV10", "program": "dft", "energy_above_hull_meV_per_atom": 84, "magnetic_order": "none"}, "notes_on_the_results": {"notes": ["In 10²¹ V/m², Vzz comes out as −0.15 (asymmetry 0.00) at Te1. That isn't given as a value, since it changes much with the k-points.", "By Löwdin's projections in the DFT code, Pt's d orbitals hold 8.98 electrons, and dxy + dx²−y² − (dxz + dyz)/2 − dz² is +0.06, with z along the axis of Vzz. These counts move charge from anions to cations, so they compare only between sites with like neighbours, and to about 0.03 electron. A positive imbalance makes Vzz more positive, but uneven p orbitals, which aren't counted, often outweigh it.", "The gradient at Pt is what is left of large parts that cancel.", "At Te2, a coarser mesh of k-points may change the gradient by up to a quarter, or by 0.04 × 10²¹ V/m² where it is small."]}, "run_times": {"this_property": ["r²SCAN+rVV10 single point with electric field gradients (11 atoms, 686 k-points): 1.9 min on 4 vCPUs (Intel Xeon).", "r²SCAN+rVV10 single point with electric field gradients on a coarser k-mesh as a check (11 atoms, 324 k-points): 50 s on 4 vCPUs (Intel Xeon).", "r²SCAN+rVV10 single point (11 atoms, 324 k-points): 19 s on 16 vCPUs (AMD EPYC).", "Together these used 16 vCPU-minutes."]}}